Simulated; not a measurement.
{"formula": "BaPu(PO4)2", "space_group": "C2/m", "property": "magnetic ground state among collinear orders", "method": {"name": "r²SCAN", "program": "dft", "known_error": "On compounds of Ce, Yb and the actinides in our tests, it told rightly whether a magnet has a net moment or is an antiferromagnet in 29 of 41, and gave moments to 30 of 43 that have no magnetic order."}, "notes": ["The moments are spins alone, and a site's is that within a sphere whose radius is about 0.4 of its atom's shortest bond.", "The values with spin–orbit coupling rest on a further run, with no atom moved and the spins started along c. All the others leave it out. A small change in an actinide's spin doesn't show that the coupling matters little.", "A partly filled 5f shell has several states in r²SCAN, and a calculation can end in one that is up to 0.1 eV per atom above the lowest, with another gap and another ranking of the magnetic orders.", "The moments on plutonium are the spins alone, without the orbital moment, which opposes the spin and is usually as large or larger. The real moments on plutonium, and their order, may be quite different, or they may vanish.", "r²SCAN puts the filled 5f levels of plutonium too high and the empty ones too low, so the real gap may be much wider than r²SCAN's, as it was by 1.5 to 2 eV in our tests of three dioxides."], "caution": "Some of these results are doubtful; see the notes after them.", "values": {"magnetic_order": "ferromagnetic", "kind_of_order_is_decided_in_this_method": false, "net_moment_μB_per_formula_unit": 4.0, "magnetisation_T": 0.25, "site_moments_μB": {"Pu": 3.53}, "with_spin_orbit": {"sizes_of_spin_moments_μB": {"Pu": 3.37}, "net_spin_moment_μB_per_formula_unit": 3.85}, "without_it_on_the_same_k_points": {"sizes_of_spin_moments_μB": {"Pu": 3.53}, "net_spin_moment_μB_per_formula_unit": 4.0}, "list_of_orders": [{"order": "spins opposed in none of the Pu–Pu pairs at 4.93 Å and all at 8.31 Å", "energy_meV_per_magnetic_atom": -0.3}, {"order": "parallel spins", "energy_meV_per_magnetic_atom": 0}, {"order": "spins opposed in half of the Pu–Pu pairs at 4.93 Å and all at 8.31 Å", "energy_meV_per_magnetic_atom": 0.4}, {"order": "spins opposed in half of the Pu–Pu pairs at 4.93 Å and none at 8.31 Å", "energy_meV_per_magnetic_atom": 0.6}, {"order": "spins opposed in all of the Pu–Pu pairs at 4.93 Å and none at 8.31 Å", "energy_meV_per_magnetic_atom": 1.4}]}, "structure": {"cell": {"a": 8.258, "b": 5.372, "c": 8.309, "beta": 93.28}, "sites": [["Ba", "2a", 0, 0, 0], ["Pu", "2c", 0, 0, 0.5], ["P", "4i", 0.3813, 0, 0.729], ["O", "4i", 0.2579, 0, 0.5816], ["O", "4i", 0.3108, 0, 0.8927], ["O", "8j", 0.0122, 0.2644, 0.289]], "relaxed_in": "r²SCAN", "starting_structure": "a calculated one from the Open Quantum Materials Database"}, "ground_state": {"method": "r²SCAN", "program": "dft", "energy_above_hull_meV_per_atom": 54}, "notes_on_the_results": {"notes": ["By their coarse meshes of k-points, the list's energies can be several meV off.", "The crystal lies 54 meV per atom above another structure of this formula, one built by analogy with a form of BaNpP₂O₈, in space group C2/c.", "The magnetic order is undecided, since the lowest states are too close to rank with confidence. One of them has opposed spins and no net moment, and the values are for another.", "This is the lowest state found from seven collinear starts. The list's distances and energies, per Pu, are from rougher runs with fewer k-points, on the structure relaxed from parallel spins. With the full k-points, and relaxed only where that promised a gain, the best other state lies within 0.1 meV per Pu of it. In the rougher runs, an opposed order at +1.5 meV per Pu has a gap in r²SCAN that is 0.07 eV wider than parallel spins'. The list leaves out further states, from +1.5 up."]}}